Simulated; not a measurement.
{"formula": "Sr2Hf3O8", "space_group": "C2/m", "property": "point defect", "of": {"defect": "Hf vacancy", "site": ["Hf", "4h", 0, 0.2629, 0.5]}, "method": {"name": "HSE06 supercell at one k-point, with the atoms held where r²SCAN left them after a search in PBEsol, and corrected for its size", "program": "VASP 6.6.1, with our DFT code for the band gap and the permittivities, and pydefect 0.10.1 for the correction"}, "notes": ["At a charge of −2 or above, the vacancy's holes can bond the anions around it in many ways. So further starting structures brought those anions together, or moved one towards the empty site. The most promising new structures, if any, were also relaxed in r²SCAN, and count where it finds them clearly lower. A still lower one isn't ruled out.", "Each charge's spin was chosen at a k-point that splits degenerate levels, and in PBEsol unless another came close there, so a higher one may be the true one. Only the nearest neighbours are listed, so longer bonds may be left out.", "The remaining notes are on the crystal's structure and ground state.", "The gap in r²SCAN is typically 20 to 30% too narrow, by our tests."], "caution": "Some of these results are doubtful; see the notes after them.", "values": {"host_band_gap_eV": 5.95, "transition_levels": [{"charges": "+3/+2", "above_valence_band_eV": 1.0, "below_conduction_band_eV": 4.95}, {"charges": "+2/+1", "above_valence_band_eV": 1.11, "below_conduction_band_eV": 4.84}, {"charges": "+1/0", "above_valence_band_eV": 1.3, "below_conduction_band_eV": 4.65}, {"charges": "0/-1", "above_valence_band_eV": 1.63, "below_conduction_band_eV": 4.32}, {"charges": "-1/-2", "above_valence_band_eV": 2.23, "below_conduction_band_eV": 3.72}, {"charges": "-2/-4", "above_valence_band_eV": 2.5, "below_conduction_band_eV": 3.45}]}, "structure": {"cell": {"a": 11.859, "b": 6.515, "c": 5.451, "beta": 110.71}, "sites": [["Sr", "4i", 0.2798, 0, 0.8409], ["Hf", "2a", 0, 0, 0], ["Hf", "4h", 0, 0.2629, 0.5], ["O", "4i", 0.0961, 0, 0.4071], ["O", "4i", 0.3969, 0, 0.5445], ["O", "8j", 0.1027, 0.2169, 0.8912]], "relaxed_in": "r²SCAN", "starting_structure": "a calculated one from the Alexandria database"}, "ground_state": {"method": "r²SCAN", "program": "our DFT code", "energy_above_hull_meV_per_atom": 69, "magnetic_order": "none"}, "notes_on_the_results": {"notes": ["Charges from +4 to −4 were calculated, in a supercell of 65 atoms whose images lie 9.9 Å apart. There, at one mean-value k-point, away from Γ, VASP relaxed 83 defect structures with PBEsol, and then, with r²SCAN, the best at each charge that the defect held. A relaxation stops, often at its first step in the second functional, once it is predicted to gain under 4 meV more in the first or 8 meV in the second, and that gain is counted. One that runs out of steps may have up to 50 meV left. The size correction (after Kumagai and Oba) uses a static permittivity of 9.4 to 17.6 by axis. Of two sites it is on the one that is lowest at a charge of −4, by 0.84 eV in PBEsol. Its other charges were started only there, and on another site its levels may differ.", "VASP then ran HSE06 on nine of the defect's structures and on the perfect cell, with the atoms held. Those are the states that were stable in r²SCAN or might become so, and the hybrid hasn't tested any other charge. The valence-band top is the perfect cell's highest level, moved by r²SCAN's step from its k-point to the true top, and the gap of 6.0 eV is HSE06's by our DFT code. These values leave out spin–orbit coupling, which hardly changes the ground state's gap.", "As the Fermi level rises through the gap, the defect's charge goes from +3 to +2, then +1, then 0, then −1, then −2, then −4. (+3/+2) lies 1.00 eV above the valence-band top and 4.95 eV below the conduction-band bottom. (+2/+1) lies 1.11 eV above the valence-band top and 4.84 eV below the conduction-band bottom. (+1/0) lies 1.30 eV above the valence-band top and 4.65 eV below the conduction-band bottom. (0/−1) lies 1.63 eV above the valence-band top and 4.32 eV below the conduction-band bottom. (−1/−2) lies 2.23 eV above the valence-band top and 3.72 eV below the conduction-band bottom. (−2/−4) lies 2.50 eV above the valence-band top and 3.45 eV below the conduction-band bottom. It takes more than one electron at once (negative U), and there the charge −3 lies 0.21 eV higher.", "Counting from the valence-band top, the study from r²SCAN's energies, in the same gap, has (+3/+2) at 0.61 eV; (+2/+1) at 1.18 eV; (+1/0) at 1.31 eV; (0/−1) at 1.51 eV; (−1/−2) at 2.12 eV; (−2/−4) at 2.39 eV.", "At a charge of −4, its 6 nearest O (at first 2.04 to 2.21 Å away) move by 0.3 to 0.5 Å outwards. At a charge of −2, its 6 nearest O (at first 2.04 to 2.21 Å away) move by up to 0.7 Å outwards and 0.3 Å inwards, and two O have formed a bond of 1.51 Å. At a charge of −1, with one unpaired electron and 95% of the atoms' spin on two O, its 6 nearest O (at first 2.04 to 2.21 Å away) move by up to 0.6 Å outwards and 0.4 Å inwards, and two O have formed a bond of 1.36 Å. At a charge of 0, with two unpaired electrons and 91% of the atoms' spin on three O, one O atom nearby moves 1.9 Å, and then has 1 O at 1.33 Å. At a charge of +1, with one unpaired electron and 82% of the atoms' spin on one O, one O atom nearby moves 1.6 Å towards the site, and then has 2 O at 1.40 to 1.46 Å.", "At a charge of −1, HSE06 leaves a force of 1.6 eV/Å, net of any in the perfect cell, on an atom, so that state might gain up to some tenths of an eV by relaxing.", "The charges +2 and +1 are stable by 0.09 eV at most, which is within this method's error, so they may not all be stable. In the study in r²SCAN, the last hole at a charge of +3 is bound hardly more deeply, if at all, than one that traps itself in the perfect crystal, which gains 0.79 eV with its self-interaction avoided. So it may belong or pass to the host, and that charge may not be stable. HSE06 often makes so wide a gap too narrow, by a few tenths of an eV or, in the widest, by over 2 eV, so levels may lie further from one edge or both than is given, and one just inside the true gap may be missed."], "on_the_method": {"known_error": "This sort of defect wasn't checked systematically, but donors' levels deeper than 0.1 eV were 0.3 eV from measured ones on average, and anion vacancies' 0.5 eV."}}, "run_times": {"this_property": ["Our DFT code, r²SCAN single point (13 atoms, 48 k-points): 8 s on 4 vCPUs (Intel Xeon 6975P-C).", "Our DFT code, HSE06 single point with band energies (13 atoms, 30 k-points, bands at 5 k-points): 40 s on 16 vCPUs (AMD EPYC).", "Our DFT code, r²SCAN single point with band energies (13 atoms, 135 k-points, bands at 4 k-points): 20 s on 4 vCPUs (Intel Xeon 6975P-C).", "Our DFT code, r²SCAN DFPT Γ-point phonons, permittivity and Born charges with their ground state (13 atoms, 48 k-points, further k-points of its own for the field's response): 5 s on one H100 GPU.", "pydefect, finite-size charge corrections, 88 runs: 1 to 4 s each on 4 vCPUs, summing to 3.6 min.", "Its runs, timed or not, include those on the perfect crystal, and the semilocal search for the defect's structures."]}}